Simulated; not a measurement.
{"reaction": "In(OMe)3 + H2S → In(OMe)2(SH) + MeOH", "what": "Exchange of OMe in trimethoxoindium with H2S, in the gas", "ligands": {"OMe": "methoxo", "SH": "sulfanyl"}, "about": "Each species is calculated as one uncharged molecule in vacuum, in its lowest form found, whatever its form in a real solid, liquid or vapour. Molecules are chosen to fill series, and some have never been made.", "series": ["Exchange of OMe in M(OMe)3 with H2S, in the gas", "Exchange of X in InX3 with H2S, in the gas", "Exchange of OMe in In(OMe)3 with a co-reactant, in the gas"], "method": {"program": "The DFT code, in Gaussian basis sets, with all electrons and scalar relativity (X2C).", "structures": "Shapes, conformers and spins were searched with the learned potential OrbMol-v2. The lowest few of each spin were then relaxed in PBE0-D3(BJ), which also gave the harmonic vibrations. That used x2c-TZVPPall on C and H, and the energies' basis on other atoms.", "energies": "Single points on those structures, each with a search for lower electronic states, in x2c-TZVPPall (quadruple zeta from K on) with added diffuse functions, and with no counterpoise correction. Open shells are unrestricted, and so is a singlet where that lowers it. Each species has the spin that is lowest in ωB97M-V, which is the main method. ωB97M(2) is a double hybrid.", "CCSD(T)": "On restricted Hartree–Fock orbitals, in x2c-TZVPPall, plus MP2's change on going to x2c-QZVPPall with added diffuse functions. Hf to Hg instead have cc-pwCVTZ-PP and cc-pwCVQZ-PP, with core potentials. The valence is correlated, with any shells just under it, and the rest is frozen. It isn't extrapolated to a complete basis.", "thermal_terms": "An ideal gas at 1 bar, of rigid rotors with PBE0-D3(BJ)'s unscaled harmonic vibrations. The entropy of modes under about 100 cm⁻¹ is damped by Grimme's formula. Only one conformer counts, so entropies and free energies of floppy molecules are rough. All the methods share these terms, and the spin–orbit shift.", "charges_and_bond_orders": "Intrinsic charges and spin populations come from the DFT code's own form of intrinsic atomic orbitals, and bond orders are Wiberg–Mayer indices in similar orbitals.", "spin_orbit_coupling": "Its shift is that of self-consistent two-component PBE0, in a triple-zeta basis with spin–orbit core potentials on heavy atoms. A light degenerate radical has its first-order lowering instead, and a free F, Cl or Br atom has its hydride's shift plus that lowering (an atom's from the DFT code's built-in PBE atom)."}, "check_against_measurements": "This reaction counts as unchecked, as the check had too few cases like it. On 30 measured exchange enthalpies (nearly all the mean, per ligand, of replacing all of a centre's halides, methyls or hydrides with HF or water), ωB97M-V is off by a mean of 5 kJ/mol (11%), and passes the marks that were set beforehand.", "check_of_the_search": "Of 139 random reactions that were searched again, with 2.5 times the effort and other random starts, 0 of 263 species and 2 of 32 saddles came out over 4 kJ/mol lower. The largest fall in a barrier was 41 kJ/mol (13%). The reaction enthalpies moved by a mean of 0.1 kJ/mol (0.04%). That leaves out 1 whose repeat hadn't ended.", "products_less_reactants": {"enthalpy_at_298_K_kJ_per_mol": {"ωB97M-V": -70.2, "PBE0-D3(BJ)": -76.2, "r²SCAN-D4": -68.5, "ωB97M(2)": -67.7, "CCSD(T)": -67.8}, "agreement": "The 5 values agree on its sign. They span 8 kJ/mol, or 12% of ωB97M-V's.", "its_parts_kJ_per_mol": {"ωB97M-V electronic energy": -79.1, "spin–orbit shift": -0.1, "PBE0-D3(BJ) zero-point energy": 11.3, "heating to 298 K": -2.2}, "PBE0-D3(BJ)_entropy_at_298_K_J_per_mol_K": 18, "ωB97M-V_Gibbs_energy_at_1_bar_kJ_per_mol": {"298 K": -76, "500 K": -81, "700 K": -86}, "D3(BJ)_dispersion's_part_of_PBE0's_value_kJ_per_mol": -0.4}, "barrier": {"path": "One step, in the reactant's spin, in which one molecule of the co-reactant binds to the centre, and passes a hydrogen to the leaving ligand's donor atom. No other mechanism was searched, and one may be faster. Any complex of the two reactants isn't calculated here. Where a Lewis acid meets a base such as NH3 or H2O, the barrier from their complex can be higher by 100 kJ/mol or more.", "search": "It's the lowest found in 32 tries with the learned potential OrbMol-v2, refined in PBE0-D3(BJ). Only the potential's own saddle, which lies close by, was followed downhill to both sides.", "check_against_measurements": "This kind of step is unchecked, as the check had no such case. A check on 9 measured activation energies (of β-hydride elimination from alkyls of B, Al and Ga, and of the decay of SiH4, Si2H6 and GeH4) missed its marks, as only 5 gave a saddle in PBE0. With ωB97M-V added for such saddles, 9 of the same cases give one, and ωB97M-V is off by a mean of 10 kJ/mol (6.3%), and most on Si2H6, whose saddle lies under its products. Its changes between like molecules are 83% off, and too few are clear for a verdict.", "notes": ["The saddle lies below the separate reactants, which first bind to each other."], "from_the_separate_reactants_to_the_saddle_without_tunnelling": {"enthalpy_at_298_K_kJ_per_mol": {"ωB97M-V": -45.0, "PBE0-D3(BJ)": -54.5, "r²SCAN-D4": -57.4, "ωB97M(2)": -44.7, "CCSD(T)": -43.7}, "agreement": "The 5 values agree on its sign. They span 14 kJ/mol, or 31% of ωB97M-V's.", "its_parts_kJ_per_mol": {"ωB97M-V electronic energy": -45.3, "spin–orbit shift": 0.1, "PBE0-D3(BJ) zero-point energy": 4.8, "heating to 298 K": -4.6}, "PBE0-D3(BJ)_entropy_at_298_K_J_per_mol_K": -153, "ωB97M-V_Gibbs_energy_at_1_bar_kJ_per_mol": {"298 K": 1, "500 K": 32, "700 K": 63}, "D3(BJ)_dispersion's_part_of_PBE0's_value_kJ_per_mol": -10.8}, "saddle_in_PBE0-D3(BJ)": {"imaginary_wavenumber_cm⁻¹": 131, "breaking": [{"bond": "S–H", "length_Å": 1.425, "order": 0.77}, {"bond": "In–O", "length_Å": 2.056, "order": 0.57}], "forming": [{"bond": "O–H", "length_Å": 1.611, "order": 0.16}, {"bond": "In–S", "length_Å": 2.691, "order": 0.42}], "moving_hydrogen's_intrinsic_charge_e": 0.21, "centre's_intrinsic_charge_e": 1.28, "atoms_Å": "In 0.000 0.000 0.000; C 1.637 0.462 -2.440; O 0.365 0.588 -1.857; H 1.608 0.926 -3.431; H 2.424 0.963 -1.863; H 1.939 -0.585 -2.573; C -2.222 2.084 0.621; O -1.765 0.760 0.732; H -2.219 2.440 -0.416; H -1.611 2.770 1.218; H -3.247 2.142 0.998; C 1.111 -0.945 2.560; O 1.438 -0.453 1.287; H 2.037 -1.068 3.131; H 0.619 -1.926 2.519; H 0.459 -0.268 3.126; S -1.845 -1.957 -0.102; H -2.337 -0.689 0.319; H -2.065 -1.687 -1.400"}}, "rates": {"method": "Transition-state theory for this one path, with no tunnelling or recrossing, for a free precursor molecule in 100 Pa of the co-reactant. It's capped where the step or its reverse would outrun the collisions of hard spheres 5 Å across. Where the two bind by over about 90 kJ/mol, most of the precursor can be held as their complex, and reacts more slowly than this. It's the forward rate alone, in the high-pressure limit, so a small molecule at a reactor's pressure can be far slower, and a surface far faster. The rates aren't checked against measurements, and an error of 10 kJ/mol changes one 8-fold at 300 °C. The methods share their entropies, whose error can be tenfold too, and isn't in the spread.", "200 °C": {"log10_of_the_rate_per_s": {"ωB97M-V": 6.8, "PBE0-D3(BJ)": 6.8, "r²SCAN-D4": 6.8, "ωB97M(2)": 6.8, "CCSD(T)": 6.8}, "spread_across_methods_in_powers_of_ten": 0.1, "at the cap that the reactants' meeting sets": ["ωB97M-V", "PBE0-D3(BJ)", "r²SCAN-D4", "ωB97M(2)"]}, "300 °C": {"log10_of_the_rate_per_s": {"ωB97M-V": 6.1, "PBE0-D3(BJ)": 6.8, "r²SCAN-D4": 6.8, "ωB97M(2)": 6.1, "CCSD(T)": 6.0}, "spread_across_methods_in_powers_of_ten": 0.8, "at the cap that the reactants' meeting sets": ["PBE0-D3(BJ)", "r²SCAN-D4"], "in_ωB97M-V": {"set_by": "the saddle", "ΔH_kJ_per_mol": -44, "log10_of_the_prefactor_of_exp(−ΔH/RT)_per_s": 2.1}}, "400 °C": {"log10_of_the_rate_per_s": {"ωB97M-V": 5.6, "PBE0-D3(BJ)": 6.3, "r²SCAN-D4": 6.5, "ωB97M(2)": 5.6, "CCSD(T)": 5.5}, "spread_across_methods_in_powers_of_ten": 1.1, "in_ωB97M-V": {"set_by": "the saddle", "ΔH_kJ_per_mol": -43, "log10_of_the_prefactor_of_exp(−ΔH/RT)_per_s": 2.2}}}, "species": [{"species": "In(OMe)3", "name": "trimethoxoindium", "formula": "C3H9InO3", "spin": "singlet", "starts_relaxed": {"by the learned potential": 32, "by DFT, until clearly higher": 2}, "in_PBE0-D3(BJ)": {"bonds_to_the_centre": [{"ligand": "OMe", "count": 3, "distances_Å": {"In–O": 1.973}, "bond_order": 0.78, "relaxed_force_constant_N_per_m": 299, "ligand's_intrinsic_charge_e": -0.46}], "angles_degrees": {"O–In–O": [120]}, "centre's_charge_e": {"intrinsic": 1.39, "Bader": 1.83}, "dipole_moment_D": 0.05, "highest_filled_level_eV": -7.66, "orbital_gap_eV": 5.77, "zero_point_energy_kJ_per_mol": 323.7, "entropy_at_298_K_J_per_mol_K": 454, "strongest_harmonic_infrared_bands_[cm⁻¹,km/mol]": [[556, 169], [1103, 667], [2996, 301], [3053, 131], [3079, 96]], "atoms_Å": "In 0.000 0.000 0.000; C 1.529 0.090 -2.541; O 0.370 0.520 -1.867; H 1.494 0.489 -3.559; H 2.450 0.452 -2.070; H 1.597 -1.002 -2.612; C -2.568 1.470 0.232; O -1.627 0.662 0.899; H -3.110 0.921 -0.547; H -2.119 2.355 -0.233; H -3.300 1.815 0.968; C 1.034 -1.570 2.297; O 1.265 -1.163 0.970; H 1.894 -2.162 2.624; H 0.140 -2.198 2.395; H 0.927 -0.726 2.988"}}, {"species": "H2S", "name": "hydrogen sulfide", "formula": "H2S", "smiles": "S", "spin": "singlet"}, {"species": "In(OMe)2(SH)", "name": "dimethoxo(sulfanyl)indium", "formula": "C2H7InO2S", "spin": "singlet", "starts_relaxed": {"by the learned potential": 32, "by DFT, until clearly higher": 3}, "in_PBE0-D3(BJ)": {"bonds_to_the_centre": [{"ligand": "OMe", "count": 2, "distances_Å": {"In–O": 1.978}, "bond_order": 0.76, "relaxed_force_constant_N_per_m": 292, "ligand's_intrinsic_charge_e": -0.47}, {"ligand": "SH", "count": 1, "distances_Å": {"In–S": 2.365}, "bond_order": 1.03, "relaxed_force_constant_N_per_m": 192, "ligand's_intrinsic_charge_e": -0.23}], "angles_degrees": {"O–In–O": [115], "O–In–S": [122, 123]}, "centre's_charge_e": {"intrinsic": 1.17, "Bader": 1.64}, "dipole_moment_D": 0.39, "highest_filled_level_eV": -7.62, "orbital_gap_eV": 5.78, "zero_point_energy_kJ_per_mol": 239.7, "entropy_at_298_K_J_per_mol_K": 440, "strongest_harmonic_infrared_bands_[cm⁻¹,km/mol]": [[553, 79], [1104, 300], [1116, 148], [2986, 100], [2998, 98]], "atoms_Å": "In 0.000 0.000 0.000; C -1.544 2.263 1.158; O -1.307 1.485 0.013; H -0.649 2.798 1.500; H -2.303 3.012 0.914; H -1.923 1.671 2.001; C -0.601 -0.566 -2.841; O 0.162 -0.949 -1.721; H -1.680 -0.634 -2.661; H -0.355 -1.244 -3.664; H -0.381 0.456 -3.172; S 1.279 -0.623 1.890; H 1.883 -1.617 1.216"}}, {"species": "MeOH", "name": "methanol", "formula": "CH4O", "smiles": "CO", "spin": "singlet"}], "run_times": ["search over shapes, conformers and spins, with the learned potential OrbMol-v2, 4 runs (3 to 16 atoms): 13 to 83 s each on 4 vCPUs (AMD EPYC).", "PBE0-D3(BJ) relaxations and vibrations, in the DFT code, 2 runs (13 to 16 atoms): 153 to 201 s each on 8 vCPUs (AMD EPYC).", "single points in four functionals, with PBE0's charges and bond orders, in the DFT code, 3 runs (13 to 19 atoms): 63 to 130 s each on 8 vCPUs (AMD EPYC).", "PBE0-D3(BJ) relaxations and vibrations, in the DFT code, 2 runs (3 to 6 atoms): 8 to 16 s each on 4 vCPUs (AMD EPYC).", "single points in four functionals, with PBE0's charges and bond orders, in the DFT code, 2 runs (3 to 6 atoms): 10 to 20 s each on 4 vCPUs (AMD EPYC).", "PBE0 single points without and with spin–orbit coupling, in the DFT code, 4 runs (3 to 16 atoms): 3 to 14 s each on 4 vCPUs (AMD EPYC).", "CCSD(T) in a triple-zeta basis, and MP2 in a quadruple-zeta one, in the DFT code, 2 runs (13 to 16 atoms): 95 to 234 s each on 16 vCPUs (AMD EPYC).", "CCSD(T) in a triple-zeta basis, and MP2 in a quadruple-zeta one, in the DFT code, 2 runs (3 to 6 atoms): 5 to 7 s each on 4 vCPUs (AMD EPYC).", "search for the saddle point, with the learned potential OrbMol-v2 (19 atoms): 405 s on 4 vCPUs (AMD EPYC).", "PBE0-D3(BJ) saddle search and vibrations, in the DFT code (19 atoms): 153 s on 8 vCPUs (AMD EPYC).", "PBE0 single points without and with spin–orbit coupling, in the DFT code (19 atoms): 22 s on 8 vCPUs (Intel Xeon).", "CCSD(T) in a triple-zeta basis, and MP2 in a quadruple-zeta one, in the DFT code (19 atoms): 272 s on 32 vCPUs (AMD EPYC)."]}